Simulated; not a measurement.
{"formula": "La3IrZn3", "space_group": "C2/m", "property": "relaxed structure and formation energy", "method": {"name": "r²SCAN", "program": "dft", "known_error": "On alloys and other crystals with few anions or none in our tests, it missed measured formation enthalpies by 0.05 eV per atom and volumes by 1.5% on average. Its competing phases and elements may have used any of our builds. Put on one zero, their energies agreed within 0.13 meV per atom in nine of ten, but about one magnetic run in fifty ended in another state."}, "notes": ["A learned potential took the relaxation's first steps, and DFT finished it. No distortion of lower symmetry was looked for, except any that an order of spins or orbitals brings, so the crystal may be unstable against one.", "The values with spin–orbit coupling rest on a further run, with no atom moved. All the others leave it out.", "The hull is built from a list of measured and predicted phases of these elements, in the same method. Most of those were relaxed by a learned potential and then loosely by DFT, which in a few left the potential's cell as it was.", "In our tests the cohesive energies of 22 transition metals missed by 0.4 eV per atom on average, and a compound carries its elements' errors in proportion.", "The states at the Fermi level are averaged over about 0.1 eV.", "A label such as La1 counts that element's sites, in the structure's order.", "The formation energy is relative to double hcp La, fcc Ir and hcp Zn.", "Our list of phases has no other structure of this formula, so none was compared."], "values": {"formation_energy_eV_per_atom": -0.463, "energy_above_hull_meV_per_atom": 61, "cohesive_energy_eV_per_atom": 3.8, "band_gap_eV": 0.0, "states_at_fermi_level_per_eV_per_atom": 0.82, "unenhanced_sommerfeld_coefficient_mJ_per_K2_per_mol_of_atoms": 1.94, "density_g_per_cm3": 7.75, "volume_Å3_per_atom": 24.65, "magnetic_order": "none", "formation_energy_with_spin_orbit_eV_per_atom": -0.457, "band_gap_with_spin_orbit_eV": 0.0, "states_at_fermi_level_with_spin_orbit_per_eV_per_atom": 0.83, "dimensions_of_bonding": 3, "is_polar": false, "nearest_neighbours_Å": {"Ir–Zn": 2.61, "Zn–Zn": 2.65, "La–Ir": 2.9, "La–Zn": 3.13}, "neighbours": {"La1": "3 Ir (2 at 3.03 and 1 at 3.44 Å), 7 Zn at 3.22 to 3.47 Å and 6 La at 3.61 to 4.03 Å", "La2": "7 Zn at 3.19 to 3.27 Å and 6 La (2 at 3.66, 2 at 3.96 and 2 at 4.03 Å)", "La3": "2 Ir at 2.90 Å, 6 Zn at 3.13 to 3.37 Å and 7 La at 3.76 to 4.03 Å", "Ir": "4 Zn (2 at 2.61, 1 at 2.68 and 1 at 2.70 Å) and 5 La (2 at 2.90, 2 at 3.03 and 1 at 3.44 Å)", "Zn1": "3 Ir (2 at 2.61 and 1 at 2.70 Å), 2 Zn at 2.95 Å and 6 La at 3.22 to 3.47 Å", "Zn2": "2 Zn at 2.65 and 2.72 Å (117° apart) and 7 La at 3.19 to 3.32 Å", "Zn3": "1 Ir at 2.68 Å, 1 Zn at 2.72 Å (Ir–Zn–Zn 110°) and 7 La at 3.13 to 3.30 Å"}, "lowest_mixture_of_other_formulas": [{"formula": "LaZn2", "space_group": "Imma", "share_of_atoms": 0.612, "formation_energy_eV_per_atom": -0.4, "structure_is_from": "the Materials Project"}, {"formula": "La5Ir3", "space_group": "P4/ncc", "share_of_atoms": 0.327, "formation_energy_eV_per_atom": -0.729, "structure_is_from": "the Materials Project"}, {"formula": "LaIrZn", "space_group": "Pnma", "share_of_atoms": 0.061, "formation_energy_eV_per_atom": -0.681, "structure_is_by_analogy": true}], "energy_above_that_mixture_meV_per_atom": 61}, "structure": {"cell": {"a": 11.351, "b": 4.034, "c": 15.684, "beta": 106.06}, "sites": [["La", "4i", 0.0181, 0, 0.3894], ["La", "4i", 0.1317, 0, 0.9245], ["La", "4i", 0.2277, 0, 0.2411], ["Ir", "4i", 0.2915, 0, 0.6305], ["Zn", "4i", 0.3192, 0, 0.4647], ["Zn", "4i", 0.4135, 0, 0.9236], ["Zn", "4i", 0.4872, 0, 0.7726]], "relaxed_in": "r²SCAN", "before_relaxation": {"source": "a calculated one from the Alexandria database", "space_group": "C2/m", "cell": {"a": 11.37, "b": 4.04, "c": 15.807, "beta": 105.55}, "sites": [["La", "4i", 0.0203, 0, 0.3891], ["La", "4i", 0.1281, 0, 0.9248], ["La", "4i", 0.231, 0, 0.2409], ["Ir", "4i", 0.2907, 0, 0.6317], ["Zn", "4i", 0.3232, 0, 0.4645], ["Zn", "4i", 0.4092, 0, 0.9232], ["Zn", "4i", 0.4866, 0, 0.7728]]}}, "notes_on_the_results": {"notes": ["No lower state came from starting with parallel or opposed spins."]}, "run_times": {"relaxation_and_ground_state": ["The learned potential PET-MAD, first guess at the structure, which DFT may not use (14 atoms): 20 s on 4 vCPUs (AMD EPYC).", "r²SCAN single point, 2 runs (14 atoms): 26 s (108 k-points, light settings) and 72 s (36 k-points, spin-polarised) on 4 vCPUs (AMD EPYC).", "r²SCAN single point, 12 runs: from 7 s (14 atoms, 120 k-points, light settings) to 1.7 min (28 atoms, 60 k-points, spin-polarised, light settings) on 16 vCPUs (AMD EPYC), summing to 7.6 min.", "r²SCAN relaxation (14 atoms, 120 k-points, 7 steps): 27 s on 16 vCPUs (AMD EPYC).", "r²SCAN single point with band energies (14 atoms, 144 k-points, bands at 215 k-points): 33 s on 16 vCPUs (AMD EPYC).", "r²SCAN single point with density of states (14 atoms, 100 k-points, 800-point k-mesh for the density of states): 28 s on 16 vCPUs (AMD EPYC).", "r²SCAN+SOC single point with density of states (14 atoms, 100 k-points, 800-point k-mesh for the density of states): 1.8 min on 16 vCPUs (AMD EPYC).", "Together these used 3.0 vCPU-hours."]}}